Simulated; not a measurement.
{"formula": "U2Co21B6", "space_group": "Fm-3m", "property": "magnetic ground state among collinear orders", "method": {"name": "r²SCAN", "program": "dft", "known_error": "On compounds of Ce, Yb and the actinides in our tests, it told rightly whether a magnet has a net moment or is an antiferromagnet in 29 of 41, and gave moments to 30 of 43 that have no magnetic order."}, "notes": ["The moments are spins alone, and a site's is that within a sphere whose radius is about 0.4 of its atom's shortest bond.", "A label such as Co1 counts that element's sites, in the structure's order.", "The values with spin–orbit coupling rest on a further run, with no atom moved and the spins started along c. All the others leave it out. A small change in an actinide's spin doesn't show that the coupling matters little.", "Moments that are too large can reverse the polarisation's sign, as they do in iron.", "r²SCAN puts the magnetic metals Cr, Fe and Co too low in energy beside many of their compounds, so one that has been made can seem unstable, most of all where that element is among its competing phases.", "A partly filled 5f shell has several states in r²SCAN, and a calculation can end in one that is up to 0.1 eV per atom above the lowest, with another gap and another ranking of the magnetic orders. In our tests, r²SCAN's volumes for metals with moments on uranium ran from 4% too small to 7% too large.", "The moments on uranium are the spins alone, without the orbital moment, which opposes the spin and is usually as large or larger. The real moments on uranium, and their order, may be quite different, and in many such metals they vanish.", "In our tests r²SCAN made most magnetic metals' net moments too large, a few by over half. A weak moment can be several times too large, and even a large one may not be real.", "DFT can miss strong correlation in the 5f bands of uranium, so the real states at the Fermi level may be quite different."], "caution": "Some of these results are doubtful; see the notes after them.", "structure": {"cell": {"a": 10.554}, "sites": [["U", "8c", 0.25, 0.25, 0.25], ["Co", "4a", 0, 0, 0], ["Co", "32f", 0.3829, 0.3829, 0.3829], ["Co", "48h", 0, 0.1697, 0.1697], ["B", "24e", 0.2737, 0, 0]], "relaxed_in": "r²SCAN", "starting_structure": "a measured one from the Crystallography Open Database"}, "values": {"magnetic_order": "ferrimagnetic", "kind_of_order_is_decided_in_this_method": true, "net_moment_μB_per_formula_unit": 23.51, "magnetisation_T": 0.93, "site_moments_μB": {"U": -0.95, "Co1": 1.99, "Co2": 0.86, "Co3": 1.59, "B": -0.07}, "spin_polarisation_at_fermi_level_percent": -78, "with_spin_orbit": {"sizes_of_spin_moments_μB": {"U": 0.84, "Co": {"from": 0.84, "to": 1.99}}, "net_spin_moment_μB_per_formula_unit": 23.47}, "without_it_on_the_same_k_points": {"sizes_of_spin_moments_μB": {"U": 0.95, "Co": {"from": 0.86, "to": 1.99}}, "net_spin_moment_μB_per_formula_unit": 23.42}, "list_of_orders": [{"order": "the ground state's order (spins opposed in all of the Co2–U pairs at 2.43 Å, none of the Co2–Co2 pairs at 2.47 Å, none of the Co1–Co3 pairs at 2.53 Å and none of the Co1–Co2 pairs at 4.40 Å)", "energy_meV_per_magnetic_atom": 0}, {"order": "spins opposed in all of the Co2–U pairs at 2.43 Å, none of the Co2–Co2 pairs at 2.47 Å, all of the Co1–Co3 pairs at 2.53 Å and all of the Co1–Co2 pairs at 4.40 Å", "energy_meV_per_magnetic_atom": 15.5}, {"order": "spins opposed in all of the Co2–U pairs at 2.43 Å, none of the Co2–Co2 pairs at 2.47 Å, 5/6 of the Co1–Co3 pairs at 2.53 Å and all of the Co1–Co2 pairs at 4.40 Å", "energy_meV_per_magnetic_atom": 53}]}, "ground_state": {"method": "r²SCAN", "program": "dft", "energy_above_hull_meV_per_atom": 6}, "notes_on_the_results": {"notes": ["By their coarse meshes of k-points, the list's energies can be several meV off.", "The polarisation is averaged over about 0.1 eV, and is negative since it favours the minority spin.", "Spins are parallel out to 2.40 Å, and opposed in all of the Co2–U pairs at 2.43 Å and in none of the Co2–Co2 pairs at 2.47 Å.", "This is the lowest state found from 81 collinear starts. The list's distances and energies, per U or Co atom, are from rougher runs with fewer k-points, on the structure relaxed from parallel spins. Some spins of a parallel start turned over by themselves, so there is no relaxed parallel state to compare with. The list leaves out further states, from +27 up."]}}